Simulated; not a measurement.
{"formula": "Al10Ge2O19", "space_group": "Cmc2_1", "property": "spin–orbit splittings at the band edges", "method": {"name": "r²SCAN with spin–orbit coupling", "program": "dft", "known_error": "In our tests on 11 semiconductors with no atom heavier than tellurium, r²SCAN's split-off energies were typically 5% under the measured ones (in Carrier and Wei, arXiv:cond-mat/0403409), while its gaps are usually too narrow, and its spin splittings have had only one test against measurement (Sakano et al., arXiv:1205.3005)."}, "notes": ["The bands, and so the gap, were made self-consistent with spin–orbit coupling, with no atom moved.", "Coordinates of k are in the reciprocal axes of the conventional cell.", "The remaining notes are on the crystal's structure and ground state.", "The gap in r²SCAN is typically 20 to 30% too narrow, by our tests."], "structure": {"cell": {"a": 5.866, "b": 30.504, "c": 7.754}, "sites": [["Al", "4a", 0, 0.0236, 0], ["Al", "4a", 0, 0.0986, 0.3449], ["Al", "4a", 0, 0.2767, 0.0299], ["Al", "4a", 0, 0.3557, 0.3635], ["Al", "4a", 0, 0.4016, 0.8438], ["Al", "4a", 0, 0.4716, 0.5138], ["Al", "8b", 0.2431, 0.4411, 0.1712], ["Al", "8b", 0.2472, 0.3147, 0.6992], ["Ge", "4a", 0, 0.118, 0.9658], ["Ge", "4a", 0, 0.2552, 0.3871], ["O", "4a", 0, 0.0257, 0.6053], ["O", "4a", 0, 0.0758, 0.1267], ["O", "4a", 0, 0.0982, 0.7579], ["O", "4a", 0, 0.1535, 0.2719], ["O", "4a", 0, 0.2254, 0.139], ["O", "4a", 0, 0.282, 0.5899], ["O", "4a", 0, 0.3033, 0.2409], ["O", "4a", 0, 0.3428, 0.8011], ["O", "4a", 0, 0.4022, 0.2446], ["O", "4a", 0, 0.4275, 0.6506], ["O", "4a", 0, 0.4753, 0.0988], ["O", "8b", 0.2447, 0.1524, 0.9885], ["O", "8b", 0.2468, 0.0893, 0.4586], ["O", "8b", 0.2463, 0.2764, 0.8996], ["O", "8b", 0.249, 0.468, 0.3876]], "relaxed_in": "r²SCAN", "starting_structure": "a calculated one from the Materials Project"}, "values": {"r²SCAN_gap_without_the_coupling_eV": 3.02, "r²SCAN_gap_with_the_coupling_eV": 3.02, "valence_top_at": "near k = (0.21, 0.96, 0)", "conduction_bottom_at": "Γ", "valence_spin_splitting_meV": 5, "conduction_spin_splitting_meV": 0, "conduction_spin_splitting_coefficient_α_eV_Å": "under 0.05"}, "ground_state": {"method": "r²SCAN", "program": "dft", "energy_above_hull_meV_per_atom": 67, "magnetic_order": "none"}, "notes_on_the_results": {"notes": ["Without the coupling, neither edge is a threefold level that lies clear of the other bands, so no split-off energy is given.", "Spins at the valence edge: the band's two branches lie 4.8 meV apart. The edge is a valley away from the k-points at which time reversal makes them meet, so it has no linear coefficient. Of such points the band comes nearest to the edge at the zone-boundary point k = (0, 1, 0), 44 meV lower, near which its branches part by 2αk, with α of 0.06 eV Å along [1 0 0] and next to nothing across it.", "Spins at the conduction edge: the band's two branches lie within 1 meV of each other. Near Γ they have no splitting that is linear in k, or one with a coefficient under 0.05 eV Å."]}, "run_times": {"this_property": ["r²SCAN+SOC single point with band energies (62 atoms, 20 k-points, with a search for the band edges over many further k-points): 5.3 min on 16 vCPUs (AMD EPYC)."]}}